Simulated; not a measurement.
{"formula": "C4H4N6S4Zn", "space_group": "P2_12_12_1", "property": "Bader charges", "method": {"name": "r²SCAN+rVV10, with Bader's analysis of the density", "program": "our DFT code", "known_error": "In our tests on over 100 crystals, our DFT code's and VASP's mean charges of an element differed by 0.01 e in the median, and by about 0.3 e at most, in perchlorates, where our DFT code's match a calculation with all the electrons."}, "notes": ["Sites are numbered by element in the order of the structure's list, and are given only where an element's atoms differ by 0.05 e or more.", "A Bader charge is not an oxidation state: in a salt it's usually smaller, and in an alloy it also counts how the atoms share the space.", "Our own script averages the atoms' charges, and gives any maximum of the density on a bond between two like atoms of a non-metal or metalloid to those atoms.", "The remaining notes are on the crystal's structure and ground state.", "The gap in r²SCAN+rVV10 is typically 20 to 30% too narrow, by our tests."], "structure": {"cell": {"a": 8.119, "b": 11.028, "c": 11.093}, "sites": [["Zn", "4a", 0.115, 0.1231, 0.1412], ["C", "4a", 0.0536, 0.392, 0.1042], ["C", "4a", 0.1535, 0.0865, 0.6042], ["C", "4a", 0.1893, 0.5589, 0.2074], ["C", "4a", 0.2449, 0.8533, 0.9085], ["N", "4a", 0.0398, 0.5326, 0.2477], ["N", "4a", 0.0357, 0.9386, 0.3107], ["N", "4a", 0.0792, 0.0711, 0.7103], ["N", "4a", 0.1638, 0.9443, 0.9533], ["N", "4a", 0.2218, 0.9797, 0.0635], ["N", "4a", 0.2177, 0.3523, 0.7528], ["H", "4a", -0.0089, 0.1321, 0.7332], ["H", "4a", 0.1399, 0.0301, 0.7791], ["H", "4a", 0.0937, 0.3531, 0.7411], ["H", "4a", 0.2401, 0.6923, 0.3268], ["S", "4a", -0.0007, 0.2664, 0.0181], ["S", "4a", 0.0961, 0.198, 0.502], ["S", "4a", 0.2009, 0.7839, 0.7729], ["S", "4a", 0.2447, 0.4674, 0.0868]], "relaxed_in": "r²SCAN+rVV10", "starting_structure": "a measured one from the Crystallography Open Database"}, "values": {"mean_charges_e": {"Zn": 1.1, "C": 0.7, "N": -0.97, "H": 0.47, "S": 0.0}, "charges_of_unlike_sites_e": {"C1": 0.38, "C2": 1.06, "C3": 1.04, "C4": 0.33, "N1": -0.86, "N2": -0.76, "N3": -1.3, "N4": -0.78, "N5": -0.84, "N6": -1.29, "S1": -0.27, "S2": 0.29, "S3": -0.27, "S4": 0.26}, "mean_basin_volumes_Å3": {"Zn": 12.4, "C": 7.5, "N": 14.4, "H": 3.0, "S": 26.3}}, "ground_state": {"method": "r²SCAN+rVV10", "program": "our DFT code", "energy_above_hull_meV_per_atom": 215, "magnetic_order": "none"}, "run_times": {"this_property": ["Our DFT code, r²SCAN+rVV10 single point with Bader charges (76 atoms, 54 k-points): 96 s on 16 vCPUs (AMD EPYC)."]}}